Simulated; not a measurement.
{"formula": "Ba3Cu3Sc3InO12", "space_group": "I222", "property": "relaxed structure and formation energy", "method": {"name": "r²SCAN+U (U = 3 eV on Cu)", "program": "dft", "known_error": "On oxides, oxysalts and halides of mono- and divalent Cu in our tests, each left out of the fit of its elements' energies, it missed measured formation enthalpies by 0.02 eV per atom on average. Its competing phases and elements may have used any of our builds. Put on one zero, their energies agreed within 0.13 meV per atom in nine of ten, but about one magnetic run in fifty ended in another state."}, "notes": ["A learned potential took the relaxation's first steps, and DFT finished it. No distortion of lower symmetry was looked for, except any that an order of spins or orbitals brings, so the crystal may be unstable against one.", "The hull is built from a list of measured and predicted phases of these elements, in the same method. Most of those were relaxed by a learned potential and then loosely by DFT, which in a few left the potential's cell as it was.", "The energies of the metals with a U, and of O₂, F₂ and Cl₂, each have a shift that is fitted to measured formation enthalpies.", "A label such as Ba1 counts that element's sites, in the structure's order.", "Our list of phases has no other structure of this formula, so none was compared.", "The relaxed crystal is itself among the listed phases, one from the Materials Project.", "In our tests on ten oxides and oxychlorides of divalent Cu, the gap in r²SCAN with a U missed measured ones by 0.4 eV on average, and was from 1.0 too narrow to 0.4 too wide.", "r²SCAN+U can choose the wrong magnetic order, or give one to a crystal that really has none."], "caution": "Some of these results are doubtful; see the notes after them.", "values": {"formation_energy_eV_per_atom": -2.637, "energy_above_hull_meV_per_atom": 0, "band_gap_eV": 1.65, "gap_is_direct": false, "least_direct_gap_eV": 2.38, "density_g_per_cm3": 5.75, "volume_Å3_per_atom": 13.72, "magnetic_order": "ferromagnetic", "kind_of_order_is_decided_in_this_method": false, "net_moment_μB_per_formula_unit": 3.0, "dimensions_of_bonding": 3, "is_polar": false, "nearest_neighbours_Å": {"Cu–O": 1.94, "Sc–O": 2.01, "In–O": 2.1, "Ba–O": 2.67}, "neighbours": {"Ba1": "12 O at 3.01 to 3.20 Å [BaO₁₂ cuboctahedron]", "Ba2": "12 O at 2.67 to 3.38 Å and 1 Cu at 2.93 Å [BaO₁₂ cuboctahedron]", "Cu1 and Cu2": "4 O at 1.95 to 1.96 Å and 4 Cu at 2.74 to 2.76 Å [CuO₄ square]", "Cu3": "4 O at 1.94 to 1.99 Å and 2 Cu at 2.74 and 2.76 Å [CuO₄ square]", "Sc1, Sc2 and Sc3": "6 O at 2.01 to 2.21 Å [ScO₆ octahedron, angles 78 to 97°]", "In": "6 O (2 at 2.10, 2 at 2.16 and 2 at 2.22 Å) [InO₆ octahedron, angles 78 to 96°]", "O1": "2 Sc at 2.04 and 2.05 Å (173° apart) and 4 Ba at 2.99 to 3.03 Å", "O2": "1 Sc at 2.01 Å, 1 In at 2.10 Å (Sc–O–In 173°) and 4 Ba at 2.95 to 3.03 Å", "O3": "2 Cu at 1.94 and 1.96 Å (89° apart), 2 Sc at 2.19 and 2.21 Å and 1 Ba at 2.89 Å", "O4": "2 Cu at 1.95 Å (90° apart), 1 Sc at 2.20 Å, 1 In at 2.22 Å and 1 Ba at 2.92 Å", "O5": "1 Cu at 1.99 Å, 1 Sc at 2.09 Å, 1 In at 2.16 Å and 3 Ba (1 at 2.70, 1 at 3.20 and 1 at 3.32 Å)", "O6": "1 Cu at 1.98 Å, 2 Sc at 2.12 and 2.13 Å and 2 Ba at 2.67 and 3.15 Å"}, "shortest_distances_of_other_pairs_Å": {"Cu–Sc": 3.02, "Cu–In": 3.09, "Ba–Sc": 3.41, "Ba–In": 3.43}, "lowest_mixture_of_other_formulas": [{"formula": "Ba3Cu3Sc4O12", "space_group": "I4/mcm", "share_of_atoms": 0.75, "formation_energy_eV_per_atom": -2.869, "structure_is_from": "the Materials Project"}, {"formula": "BaIn2O4", "space_group": "P2_1/m", "share_of_atoms": 0.159, "formation_energy_eV_per_atom": -2.255, "structure_is_from": "OQMD"}, {"formula": "CuO", "space_group": "C2/c", "share_of_atoms": 0.045, "formation_energy_eV_per_atom": -0.813, "structure_is_from": "the Materials Project"}, {"formula": "BaCuO2", "space_group": "Cmcm", "share_of_atoms": 0.045, "formation_energy_eV_per_atom": -1.914, "structure_is_from": "the Materials Project"}], "energy_above_that_mixture_meV_per_atom": -3}, "structure": {"cell": {"a": 8.42, "b": 11.94, "c": 12.009}, "sites": [["Ba", "4e", 0.2517, 0, 0], ["Ba", "8k", 0.2493, 0.223, 0.2786], ["Cu", "2c", 0, 0, 0.5], ["Cu", "2d", 0, 0.5, 0], ["Cu", "8k", 0.2481, 0.106, 0.6033], ["Sc", "4g", 0, 0.2403, 0], ["Sc", "4h", 0.5, 0.2431, 0], ["Sc", "4i", 0, 0, 0.2415], ["In", "4j", 0, 0.5, 0.2577], ["O", "8k", 0.0008, 0.1274, 0.1275], ["O", "8k", 0.0019, 0.3686, 0.3745], ["O", "8k", 0.0181, 0.1154, 0.6151], ["O", "8k", 0.0214, 0.3841, 0.1138], ["O", "8k", 0.2461, 0.0031, 0.7334], ["O", "8k", 0.2493, 0.264, 0.0009]], "relaxed_in": "r²SCAN+U (U = 3 eV on Cu)", "before_relaxation": {"source": "a calculated one from the Materials Project", "space_group": "I222", "cell": {"a": 8.528, "b": 12.074, "c": 12.135}, "sites": [["Ba", "4e", 0.2519, 0, 0], ["Ba", "8k", 0.2497, 0.222, 0.2792], ["Cu", "2c", 0, 0, 0.5], ["Cu", "2d", 0, 0.5, 0], ["Cu", "8k", 0.2483, 0.1059, 0.6028], ["Sc", "4g", 0, 0.2396, 0], ["Sc", "4h", 0.5, 0.2433, 0], ["Sc", "4i", 0, 0, 0.2403], ["In", "4j", 0, 0.5, 0.258], ["O", "8k", 0.0005, 0.1271, 0.127], ["O", "8k", 0.0017, 0.3674, 0.3751], ["O", "8k", 0.0176, 0.1151, 0.6153], ["O", "8k", 0.0234, 0.384, 0.1142], ["O", "8k", 0.2455, 0.0034, 0.7358], ["O", "8k", 0.2486, 0.2626, 0.0009]]}}, "notes_on_the_results": {"notes": ["Another state ties with parallel spins, which are shown by convention.", "Through its 12 O, Ba1 shares faces with 6 Ba, 6 Sc and 2 In, and corners with 8 Ba and 4 Cu. Through its 12 O, Ba2 shares faces with 4 Ba, 1 Cu, 6 Sc and 2 In, and corners with 8 Ba and 8 Cu. Through its 4 O, Cu1 shares edges with 4 Sc, and corners with 8 Ba and 4 Cu (Cu–O–Cu 89°). Through its 4 O, Cu2 shares edges with 2 Sc and 2 In, and corners with 8 Ba and 4 Cu (Cu–O–Cu 90°). Through its 4 O, Cu3 shares a face with 1 Ba, edges with 3 Sc and 1 In, and corners with 6 Ba and 2 Cu (Cu–O–Cu 89 to 90°). Through its 6 O, each Sc shares faces with 6 Ba, edges with 3 Cu, and corners with 4 Sc (Sc–O–Sc 166 to 173°) and 2 In. Through its 6 O, In shares faces with 6 Ba, edges with 3 Cu, and corners with 6 Sc.", "The formation energy is relative to bcc Ba, Cu's fitted energy, hcp Sc (ferromagnetic in r²SCAN, unlike the real metal; the moments lower that metal by about 40 meV per Sc atom), tetragonal In and O₂'s fitted energy.", "The magnetic order is undecided, since the lowest states are too close to rank with confidence.", "The gap depends on the order: in r²SCAN+U and on the same k-points, another state, with opposed spins and no net moment, has a gap that is 0.16 eV wider.", "Occupations of the d shells' natural orbitals, out of 1 for each spin, with U = 3 eV on Cu: Cu1, majority 1.00 × 3, 0.99, 0.97 and minority 1.00 × 3, 0.97, 0.44; Cu2, majority 1.00 × 3, 0.99, 0.97 and minority 1.00 × 3, 0.97, 0.43; Cu3, majority 1.00 × 3, 0.99, 0.98 and minority 1.00 × 2, 0.99, 0.97, 0.45.", "The electrons with a U may settle in several states, and this is the lowest that a search found in this cell.", "The band gap runs from the top of the valence bands at the zone-boundary point k = (0, 0, 1) in the majority spin to the bottom of the conduction bands at Γ in the other. The least direct gap within one spin lies at Γ. Here k is in the reciprocal axes of the conventional cell."]}, "run_times": {"relaxation_and_ground_state": ["The learned potential PET-MAD, first guess at the structure, which DFT may not use (44 atoms): 14 s on 4 vCPUs (Intel Xeon).", "r²SCAN+U single point, 16 runs (spin-polarised): from 21 s (44 atoms, 16 k-points, light settings) to 6.2 min (88 atoms, 48 k-points) on 16 vCPUs, summing to 19 min.", "r²SCAN+U single point, 12 runs (light settings): from 37 s (44 atoms, 16 k-points, spin-polarised) to 4.0 min (88 atoms, 8 k-points, spin-polarised) on 4 vCPUs, summing to 13 min.", "r²SCAN+U single point (88 atoms, 8 k-points, spin-polarised, light settings): 5 s on one H100 GPU.", "r²SCAN+U search for the lowest filling of the orbitals (44 atoms, 2×2×2 k-mesh, spin-polarised, light settings): 33 s on 4 vCPUs (AMD EPYC 9R45).", "r²SCAN+U search for the lowest filling of the orbitals (44 atoms, 2×2×2 k-mesh, spin-polarised, light settings): 4 s on one H100 GPU.", "r²SCAN+U relaxation (44 atoms, 3×3×3 k-mesh, spin-polarised, 5 steps): 7 s on one H100 GPU.", "r²SCAN+U single point with band energies, 2 runs (44 atoms, 96 k-points, spin-polarised): 65 s (bands at 8 k-points) and 2.5 min (bands at 37 k-points) on 16 vCPUs (AMD EPYC).", "Together these used 6.9 vCPU-hours and 15 s of an H100."]}}